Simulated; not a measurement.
{"formula": "La2Sn2O7", "space_group": "Fd-3m", "property": "core-level shift in X-ray photoemission", "of": {"line": "La 3d", "reference": "fcc lanthanum, in space group 225"}, "method": {"name": "r²SCAN without spin–orbit coupling, with a core electron taken out of one atom in a supercell of 88 atoms, and the valence electrons relaxed (ΔSCF). Our own script subtracts the reference crystal's result", "program": "VASP 6.6.1, with our DFT code and pydefect 0.10.1 for a charged supercell's images", "known_error": "We have set no line of La against a measurement, and it may miss by more than other elements' did. In our tests on 16 lines of oxides with a gap, 11 shifts were 0.4 to 1.5 eV above the measured ones, by 1.1 on average, and the others, which were Ti's and those of the narrow-gap Bi₂O₂Se, were up to 0.8 below them."}, "notes": ["The hole leaves the supercell charged. The screening part includes a correction of +0.45 eV for its periodic images, with the electrons' permittivity of 4.2 that our DFT code gives in r²SCAN.", "Counted from the valence band's top, as the known error's measurements of such crystals are too, a shift tells as much of that top as of the atom's charge. Counted from the Fermi level, as most spectra are, the line would lie higher by up to that top's real distance from the conduction band. The top is r²SCAN's, whose error differs between kinds of state, so a small shift between two crystals with unlike tops may be the functional's.", "A real line of La is often split, since a hole can change the filling of the f shell or couple to it, and this gives only one energy for it. The shell needn't screen the hole here as it does in the reference, which can itself shift the line by 1 eV or more. In our tests, a second code's shift was 0.7 eV lower than VASP's for La in LaN, and 1.2 for Ce in CeO₂.", "A positive shift is a higher binding energy than the reference's. The initial-state part is from the level's depth in the ground state, and the screening part is positive where the hole is screened less well than in the reference. Satellites, vibrations and surfaces are left out.", "The level's depth is from the crystal's own cell, and the screening part from two runs of the supercell with the same settings, with the hole and without. There the hole's atom is a species of its own, and the others may have softer PAW files.", "The reference was calculated at its structure as relaxed in r²SCAN.", "The remaining notes are on the crystal's structure and ground state.", "The gap in r²SCAN is typically 20 to 30% too narrow, by our tests."], "values": {"binding_energy_shift_eV": 0.55, "initial_state_part_eV": -3.61, "screening_part_eV": 4.16, "counted_from": "the valence band's top", "reference_counted_from": "the Fermi level"}, "structure": {"origin_choice": 2, "cell": {"a": 10.728}, "sites": [["La", "16c", 0, 0, 0], ["Sn", "16d", 0.5, 0.5, 0.5], ["O", "8a", 0.125, 0.125, 0.125], ["O", "48f", 0.4201, 0.125, 0.125]], "relaxed_in": "r²SCAN", "starting_structure": "a calculated one from the Materials Project"}, "ground_state": {"method": "r²SCAN", "program": "our DFT code", "energy_above_hull_meV_per_atom": 0, "magnetic_order": "none"}, "notes_on_the_results": {"notes": ["Only the shift is given, since we have no measured line of the reference to set a scale."]}, "run_times": {"this_property": ["Our DFT code, r²SCAN DFPT permittivity and Born charges with their ground state (22 atoms, 3×3×3 k-mesh, 3×3×3 k-mesh for the density and further k-points of its own for the field's response): 14 s on 16 vCPUs (AMD EPYC).", "pydefect, image-charge correction: 2 s on 4 vCPUs (AMD EPYC).", "Its runs, timed or not, include those on its reference."]}}